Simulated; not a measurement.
{"formula": "MgSiP2", "space_group": "I-42d", "property": "relaxed structure and ground state", "method": {"name": "B3LYP", "program": "dft", "in_general": "The crystal is relaxed with density functional theory in a plane-wave PAW code, using B3LYP, a hybrid functional that was fitted to molecules, with a fifth of exact exchange, with spin. DFT starts from a learned potential's guess (PET-MAD or PET-OMat) where that lies near the starting structure, and from the starting structure too where the guess goes far. A few collinear magnetic orders are tried wherever a moment survives, and the relaxation keeps the starting symmetry unless such an order lowers it. All this is at 0 K, for perfectly ordered crystals, without zero-point energy, spin–orbit coupling, a Hubbard U or long-range dispersion forces. Here r²SCAN relaxes each crystal first and searches its magnetic orders. B3LYP then relaxes it again on a coarser k-mesh, and its energy is corrected to the usual mesh by the change that r²SCAN shows between the two. In HSE06, where we tested it, that leaves an error of about 2 meV per atom in an insulator, and up to 20 in a metal. Where both functionals give a crystal no moments and a gap of over 0.15 eV, and r²SCAN shows that the coarser mesh displaces its structure, that is corrected in the same way."}, "structure": {"cell": {"a": 5.731, "c": 10.404}, "sites": [["Mg", "4a", 0, 0, 0], ["Si", "4b", 0, 0, 0.5], ["P", "8d", 0.2912, 0.25, 0.125]], "relaxed_in": "B3LYP", "starting_structure": "a calculated one from the Open Quantum Materials Database", "before_relaxation": {"space_group": "I-42d", "cell": {"a": 5.737, "c": 10.253}, "sites": [["Mg", "4a", 0, 0, 0], ["Si", "4b", 0, 0, 0.5], ["P", "8d", 0.2911, 0.25, 0.125]]}}, "values": {"volume_Å3_per_atom": 21.36, "density_g_per_cm3": 2.22, "formation_energy_eV_per_atom": -0.589, "band_gap_eV": 2.75, "least_direct_gap_eV": 2.75, "magnetic_order": "none"}, "notes_on_the_results": {"notes": ["Relaxed MgSiP₂: space group I-42d, 8 atoms in the primitive cell, 21.36 Å³ per atom, 2.22 g/cm³", "Neighbours: Mg has 4 P at 2.56 Å [MgP₄ tetrahedron, angles 105 to 119°]. Si has 4 P at 2.28 Å [SiP₄ tetrahedron]. P has 2 Si at 2.28 Å (117° apart) and 2 Mg at 2.56 Å. The shortest Mg–Mg distance is 3.87 Å, Mg–Si 3.87 Å and Si–Si 3.87 Å.", "Formation energy: −0.589 eV per atom, from hcp Mg (space group P6_3/mmc), Si (space group Fd-3m) and black P (space group Cmce; measured enthalpies start from red P or else from white P, which lies higher).", "Magnetism: no moments.", "r²SCAN had relaxed the crystal to 20.86 Å³ per atom.", "Band gap (B3LYP): 2.75 eV, direct, at Γ. On this structure r²SCAN's gap is 1.73 eV, and direct."]}, "run_times": {"this_calculation": ["r²SCAN single point, 4 runs (8 atoms): from 5 s to 11 s (both of those: 245 k-points) on 4 vCPUs, summing to 33 s.", "r²SCAN relaxation (8 atoms, 75 k-points, 4 steps): 11 s on 4 vCPUs (AMD EPYC).", "B3LYP relaxation (8 atoms, 32 k-points, 4 steps): 51 s on 16 vCPUs (AMD EPYC).", "r²SCAN single point with band energies, 2 runs (8 atoms, 75 k-points): 10 s (bands at 11 k-points) and 18 s (bands at 38 k-points) on 4 vCPUs (Intel Xeon).", "B3LYP single point with band energies (8 atoms, 75 k-points, bands at 2 k-points): 20 s on 16 vCPUs (AMD EPYC).", "Together these used 24 vCPU-minutes."]}}